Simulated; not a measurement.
{"formula": "Mg4Se3S", "space_group": "R3m", "property": "Seebeck coefficient against doping and temperature", "of": {"carriers": "holes"}, "method": {"name": "Boltzmann equation at a constant relaxation time, on HSE06's bands with spin–orbit coupling, as our own script fitted them to its levels and r²SCAN's", "program": "The DFT code and BoltzTraP2 26.3.1", "known_error": "In our only tests with gaps over 1 eV in r²SCAN, on three oxides and TiCoSb, whose gaps reach 2.2 eV, it fell short of all 14 measured coefficients, typically by a third. Our checks add no k-points between the lines that a note describes, so a value can occasionally be off by several times what they show, above all where many bands cross near an edge, as in a supercell."}, "notes": ["Each mass is that of one parabolic band with as many holes and the same conductivity or Seebeck coefficient.", "While one sign of carrier conducts, the coefficient depends on how the relaxation time changes with energy, and not on its length. The second set of values has scattering in proportion to the density of states, which in doped crystals missed measurements by more, nearly always falling short, and sometimes had the wrong sign.", "Doping only moves the Fermi level in the static crystal's bands, which is crude at 10²¹ per cm³. Phonon drag and polarons are left out, and whether the crystal can be so doped or so heated isn't calculated.", "The remaining notes are on the crystal's structure and ground state.", "The gap in r²SCAN+rVV10 is typically 20 to 30% too narrow, by our tests."], "caution": "Some of these results are doubtful; see the notes after them.", "structure": {"cell": {"a": 4.14, "c": 40.621}, "sites": [["Mg", "3a", 0, 0, 0], ["Mg", "3a", 0, 0, 0.2483], ["Mg", "3a", 0, 0, 0.4965], ["Mg", "3a", 0, 0, 0.7447], ["Se", "3a", 0, 0, 0.1851], ["Se", "3a", 0, 0, 0.4334], ["Se", "3a", 0, 0, 0.9368], ["S", "3a", 0, 0, 0.6845]], "relaxed_in": "r²SCAN+rVV10", "starting_structure": "a calculated one from the Materials Project"}, "values": {"net_doping_per_cm3": [1e+18, 1e+19, 1e+20, 1e+21], "seebeck_coefficient_microvolt_per_K": {"300 K": [501, 304, 130, 72], "600 K": [632, 435, 252, 129], "900 K": [724, 527, 335, 178]}, "seebeck_coefficient_with_scattering_by_density_of_states_microvolt_per_K": {"300 K": [456, 259, 73, 34], "600 K": [546, 348, 159, 54], "900 K": [616, 418, 227, 85]}, "seebeck_coefficient_by_axis_microvolt_per_K": {"a": {"300 K": [500, 304, 128, 70], "600 K": [628, 431, 247, 124], "900 K": [718, 520, 329, 172]}, "c": {"300 K": [null, null, 287, 108], "600 K": [787, 589, 391, 192], "900 K": [848, 649, 450, 251]}}, "conductivity_over_relaxation_time_1e18_per_ohm_m_s": {"300 K": [0.024, 0.23, 1.9, 13], "600 K": [0.016, 0.16, 1.5, 12], "900 K": [0.014, 0.14, 1.3, 12]}, "conductivity_over_relaxation_time_by_axis_1e18_per_ohm_m_s": {"a": {"300 K": [0.036, 0.35, 2.8, 18], "600 K": [0.024, 0.24, 2.2, 17], "900 K": [0.02, 0.19, 1.9, 16]}, "c": {"300 K": [null, null, 0.065, 2.1], "600 K": [0.0013, 0.013, 0.14, 2.4], "900 K": [0.0021, 0.021, 0.22, 2.8]}}, "fermi_level_below_the_valence_band_top_eV": {"300 K": [-0.1, -0.03, 0.04, 0.2], "600 K": [-0.25, -0.13, -0.01, 0.18], "900 K": [-0.44, -0.26, -0.08, 0.14]}, "conductivity_mass_in_electron_masses": {"300 K": [1.2, 1.2, 1.5, 2.2], "600 K": [1.7, 1.7, 1.9, 2.3], "900 K": [2.1, 2.1, 2.1, 2.4]}, "seebeck_mass_in_electron_masses": {"300 K": [1.1, 1.1, 1.1, 2.5], "600 K": [1.5, 1.5, 1.6, 2.5], "900 K": [2.0, 2.0, 2.1, 2.6]}, "highest_power_factor_over_relaxation_time_1e10_W_per_m_K2_s": {"300 K": 6.5, "600 K": 20, "900 K": 38}, "doping_at_that_power_factor_per_cm3": {"300 K": 9e+20, "600 K": 1e+21, "900 K": 1e+21}, "seebeck_coefficient_at_that_power_factor_microvolt_per_K": {"300 K": 75, "600 K": 129, "900 K": 178}, "with_a_coefficient_of_at_least_100_microvolt_per_K": {"highest_power_factor_over_relaxation_time_1e10_W_per_m_K2_s": {"300 K": 3.2}, "doping_at_that_power_factor_per_cm3": {"300 K": 6e+19}, "seebeck_coefficient_at_that_power_factor_microvolt_per_K": {"300 K": 162}}, "gap_of_these_bands_eV": 3.56}, "ground_state": {"method": "r²SCAN+rVV10", "program": "dft", "energy_above_hull_meV_per_atom": 39, "magnetic_order": "none"}, "notes_on_the_results": {"notes": ["The bands are r²SCAN's, corrected by a fit to HSE06's own levels at 52 k-points. Near the edges the fit misses a point that is left out of it by about 1 meV, on average.", "The bands have a gap of 3.56 eV, against a gap of 3.26 eV in r²SCAN with spin–orbit coupling.", "The sums count the calculated bands' states within 1.2 eV of the band edges, with BoltzTraP2's limit on the Fermi function's argument (fd._FD_XMAX) set to 60. For the second set, our script finds the mean squared velocity at each energy in bins of 0.005 meV, on up to eight randomly shifted k-meshes.", "BoltzTraP2 interpolated the bands from 590 k-points that symmetry leaves distinct, and misses further points near the edges by about 1 meV. The crystal's lattice planes lie up to 13.5 Å apart, so each k-point near a band edge was put on a line of 16 across the zone, at right angles to those planes. As a check, the sums were repeated with lines of half as many, and with a Fourier series that is smoother from one line to the next, each time with other random shifts. That changes the given tables of Seebeck coefficients and conductivities by 1% or less, with a coefficient's size taken as at least 86 μV/K and at most 500. The values along an axis are null wherever it conducts under 2% as well as the best, since the fit's errors of a few meV can exceed the bands' own dispersion along it.", "The values without an axis are for grains of all orientations side by side. It can conduct under 5% as well along c as it does at best, so the coefficient there is of little use.", "The highest power factor is sought among the dopings of 10¹⁷ to 10²¹ per cm³ that give the coefficient the carriers' own sign, and leave the Fermi level within 0.5 eV of the gap. At 600 and 900 K it is still rising at one of those limits. At 300 K its coefficient is under 100 μV/K in size, so the carriers' own conduction of heat would leave a poor thermoelectric.", "The remaining notes are on the crystal's structure and ground state.", "Another structure of this formula, one from Alexandria in space group Pmn2_1, lies 11 meV per atom below the crystal."]}, "run_times": {"this_property": ["r²SCAN single point, 2 runs (8 atoms): 7 s (64 k-points) and 10 s (196 k-points) on 4 vCPUs (AMD EPYC).", "r²SCAN single point with band energies, 2 runs (8 atoms, 64 k-points): 7 s (bands at 8 k-points) and 14 s (bands at 41 k-points) on 4 vCPUs (AMD EPYC).", "r²SCAN+SOC single point with band energies, 7 runs (8 atoms, 64 k-points): from 8 s (bands at 24 k-points) to 27 s (bands at 131 k-points) on 16 vCPUs, summing to 2.3 min.", "r²SCAN+SOC single point with band energies, 2 runs (8 atoms, 64 k-points): 7 s (bands at 3 k-points) and 31 s (bands at 4 k-points) on 4 vCPUs.", "Gaussian-process model of a hybrid's correction to the bands, 3 runs: 1 to 3 s each on 4 vCPUs (Intel Xeon), summing to 6 s.", "HSE06+SOC single point with band energies, 2 runs (8 atoms, 16 k-points, light settings): 3.0 min (bands at 20 k-points) and 3.4 min (bands at 28 k-points) on 16 vCPUs.", "BoltzTraP2, band interpolation and Boltzmann transport, 3 runs (8 atoms, 24 bands): from 46 s to 63 s (both of those: 590 irreducible k-points) on 4 vCPUs (AMD EPYC), summing to 2.6 min.", "Together these used 2.6 vCPU-hours."]}}